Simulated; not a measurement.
{"formula": "CrCo2ZnN", "space_group": "P4/mmm", "property": "electric field gradients and quadrupole couplings", "method": {"name": "r²SCAN", "program": "dft", "known_error": "In our tests on 74 crystals, none a known magnet or with a U, 83 quadrupole couplings lay typically 10% from the measured ones, but small ones can be far off, and in four salts with nearly degenerate d orbitals Fe's Mössbauer splittings were mostly 1.6 to 3 times too large."}, "notes": ["The gradients are for atoms at rest. Vzz is the tensor's principal value of largest size. A coupling is the size of eQVzz/h, for the isotope's tabulated quadrupole moment Q (Stone, IAEA, INDC(NDS)-0833, 2021).", "The gradients are those of the magnetic state, whose order, uneven filling of the orbitals or slight distortion can give a site a gradient or an asymmetry that the structure's symmetry forbids. Where it makes a site's atoms differ, the largest is given. An NQR line leaves out the hyperfine field of that order, which would split it.", "The remaining notes are on the crystal's structure and ground state.", "r²SCAN can give a metal moments that are too large, or that the real one lacks, and can choose the wrong order.", "r²SCAN puts the magnetic metals Cr, Fe and Co too low in energy beside many of their compounds, so this crystal's energy above the hull may be too high."], "caution": "Some of these results are doubtful; see the notes after them.", "structure": {"cell": {"a": 3.758, "c": 3.78}, "sites": [["Cr", "1a", 0, 0, 0], ["Co", "2e", 0, 0.5, 0.5], ["Zn", "1c", 0.5, 0.5, 0], ["N", "1b", 0, 0, 0.5]], "relaxed_in": "r²SCAN", "starting_structure": "a calculated one from the Alexandria database"}, "values": {"sites": {"Cr": {"Vzz_1e21_V_per_m2": -6.48, "asymmetry": 0.0, "isotope": "53Cr", "quadrupole_coupling_size_MHz": 23.5, "highest_NQR_line_MHz": 11.7}, "Co": {"Vzz_1e21_V_per_m2": -3.67, "asymmetry": 0.05, "Vzz_axis": "along c", "isotope": "59Co", "quadrupole_coupling_size_MHz": 37.3, "highest_NQR_line_MHz": 7.99}, "Zn": {"Vzz_1e21_V_per_m2": 1.06, "asymmetry": 0.0, "isotope": "67Zn", "quadrupole_coupling_size_MHz": 3.12, "highest_NQR_line_MHz": 0.935}, "N": {"Vzz_1e21_V_per_m2": -3.76, "asymmetry": 0.0, "isotope": "14N", "quadrupole_coupling_size_MHz": 1.86, "highest_NQR_line_MHz": 1.39}}}, "ground_state": {"method": "r²SCAN", "program": "dft", "energy_above_hull_meV_per_atom": 258, "magnetic_order": "ferromagnetic"}, "notes_on_the_results": {"notes": ["By Löwdin's projections, Co's d orbitals hold 7.90 electrons, and dxy + dx²−y² − (dxz + dyz)/2 − dz² is −0.29, with z along the axis of Vzz. These counts move charge from anions to cations, so they compare only between sites with like neighbours, and to about 0.03 electron. A positive imbalance makes Vzz more positive, but uneven p orbitals, which aren't counted, often outweigh it.", "At Cr, Zn and N, a coarser mesh of k-points may change the gradient by up to a quarter, or by 0.04 × 10²¹ V/m² where it is small."]}, "run_times": {"this_property": ["r²SCAN single point with electric field gradients (5 atoms, 7,168 k-points, spin-polarised): 39 s on 16 vCPUs (AMD EPYC).", "r²SCAN single point with electric field gradients (5 atoms, 3,528 k-points, spin-polarised): 82 s on 4 vCPUs (AMD EPYC).", "r²SCAN single point (5 atoms, 1,600 k-points, spin-polarised): 47 s on 4 vCPUs (AMD EPYC).", "Together these used 19 vCPU-minutes."]}}